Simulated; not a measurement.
{"formula": "BaAgAs", "space_group": "P6_3/mmc", "property": "effective masses", "method": {"name": "r²SCAN+rVV10 without spin–orbit coupling or phonons, as the bare bands' conductivity masses, averaged over each edge's carriers at 300 K", "program": "The DFT code and BoltzTraP2 26.3.1", "known_error": "In our tests against HSE06 with spin–orbit coupling, r²SCAN's mean masses were 8% off for the electrons of 12 semiconductors and 13% off for the holes of nine, which were mostly too light."}, "notes": ["A carrier's mass is the harmonic mean over directions.", "The distance to the next band is the least at one k-point, among the states within 0.1 eV of the edge.", "Spin–orbit coupling splits a degenerate valence top, and can make the holes' density-of-states mass lighter."], "caution": "The crystal's structure or ground state is in some doubt; see the notes after the results.", "structure": {"cell": {"a": 4.608, "c": 8.907}, "sites": [["Ba", "2a", 0, 0, 0], ["Ag", "2c", "1/3", "2/3", 0.25], ["As", "2d", "1/3", "2/3", 0.75]], "relaxed_in": "r²SCAN+rVV10", "starting_structure": "a measured one from the Crystallography Open Database"}, "values": {"electron_mass_mₑ": 0.12, "electron_masses_by_direction_mₑ": {"in the ab plane": 0.09, "along c": 0.54}, "electron_density_of_states_mass_mₑ": 0.13, "effective_density_of_conduction_states_at_300_K_per_cm3": 1.2e+18, "conduction_bottom_at": "Γ", "distance_to_the_next_conduction_band_eV": 0.05, "hole_mass_mₑ": 0.19, "hole_masses_by_direction_mₑ": {"in the ab plane": 0.14, "along c": 0.83}, "hole_density_of_states_mass_mₑ": 0.37, "effective_density_of_valence_states_at_300_K_per_cm3": 5.7e+18, "valence_top_at": "Γ", "distance_to_the_next_valence_band_eV": 0.0}, "ground_state": {"method": "r²SCAN+rVV10", "program": "dft", "energy_above_hull_meV_per_atom": 0, "magnetic_order": "none"}, "notes_on_the_results": {"notes": ["Two bands meet at the valence top.", "The remaining notes are on the crystal's structure and ground state.", "In r²SCAN+rVV10, a gap as narrow as this crystal's is often half the real one, or less."]}, "run_times": {"this_property": ["r²SCAN+rVV10 single point with band energies, 3 runs (6 atoms, 196 k-points): from 10 s (bands at 36 k-points) to 12 s (bands at 106 k-points) on 4 vCPUs (AMD EPYC), summing to 32 s.", "r²SCAN+rVV10 single point with band energies, 3 runs (6 atoms, 196 k-points): from 6 s (bands at 149 k-points) to 8 s (bands at 320 k-points) on 16 vCPUs (AMD EPYC), summing to 21 s.", "BoltzTraP2, band interpolation and Boltzmann transport (6 atoms, 6 bands, 327 irreducible k-points): 24 s on 4 vCPUs (AMD EPYC).", "Together these used 9.3 vCPU-minutes."]}}